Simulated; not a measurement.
{"series": "on several surfaces: first MgCp₂ binds at X–H and loses Cp as CpH; and in this step O₃ adds across a C–C bond of the grafted group's Cp", "what_changes": "the surface", "about": "These values are gathered from the members' own records, and the series may have further members that aren't given here. A pair of members is compared in the methods that have both. The methods disagree on it if two put it in opposite orders, each by more than any stated margin, and it's otherwise too close to tell if one is within that margin. Signs are counted likewise. A percentage is null where the mean size is within the margin. Agreement between methods doesn't show that they're right.", "quantities": [{"quantity": "the adsorption energy, in eV", "methods_and_checks": [{"for": ["hydroxylated MgO(111), with 13.1 bridging OH per nm²"], "about": "Plane-wave PAW DFT on slabs in the DFT code, with no zero-point terms. A learned potential proposed the structures, r²SCAN+rVV10 converged them, and any other method is a single point on those. This sort of step hasn't been checked against measurements. Where 17 of our saddles' energies from the gas were set against experiments, mostly for small molecules on silicon and metals, r²SCAN+rVV10 was off by 0.38 eV on average (70% of their mean size), and too low in 16. On the same structures the error was 0.30 eV (55%) in rev-vdW-DF2, 0.28 eV (51%) in RPBE. RPBE has no dispersion term, so can put a state that dispersion binds, as it does a large adsorbed molecule, far too high. The methods' agreement is therefore also counted without it."}, {"for": ["α-cristobalite SiO₂(101) with 4.9 single silanols per nm²"], "about": "Plane-wave PAW DFT on slabs in the DFT code, with no zero-point terms. A learned potential proposed the structures, r²SCAN+rVV10 converged them, and any other method is a single point on those. This sort of step hasn't been checked against measurements. Where 17 of our saddles' energies from the gas were set against experiments, mostly for small molecules on silicon and metals, r²SCAN+rVV10 was off by 0.38 eV on average (70% of their mean size), and too low in 16. On the same structures the error was 0.30 eV (55%) in rev-vdW-DF2, 0.28 eV (51%) in RPBE. RPBE has no dispersion term, so can put a state that dispersion binds, as it does a large adsorbed molecule, far too high. The methods' agreement is therefore also counted without it. A value “on a cluster” is a hybrid's on the slab, corrected to the named method on a cluster that is cut from it, and so isn't independent of that hybrid's."}], "members": [{"member": "hydroxylated MgO(111), with 13.1 bridging OH per nm²", "note": "Its own record lists a doubt. In its adsorbed state the surface is already a radical, so the gas has begun to react. The program warned of one of its states in rev-vdW-DF2 and RPBE.", "r²SCAN+rVV10": -0.9, "HSE06-D3(BJ)": -0.5, "rev-vdW-DF2": -0.84, "RPBE": -0.28}, {"member": "α-cristobalite SiO₂(101) with 4.9 single silanols per nm²", "note": "Its own record lists a doubt. Its path starts with a bond already parted, so its barrier may be only a later part's.", "r²SCAN+rVV10": -0.29, "HSE06-D3(BJ)": -0.1, "rev-vdW-DF2": -0.27, "RPBE": 0.01}], "agreement": {"margin": 0.03, "all methods but RPBE": {"on_each_member's_sign": {"agree": 2, "disagree": 0}, "on_each_pair's_order": {"agree": 1, "disagree": 0}}, "all methods": {"on_each_member's_sign": {"agree": 1, "disagree": 0, "too_close_to_tell": 1}, "on_each_pair's_order": {"agree": 1, "disagree": 0}}, "HSE06-D3(BJ) against r²SCAN+rVV10": {"on_each_member's_sign": {"agree": 2, "disagree": 0}, "on_each_pair's_order": {"agree": 1, "disagree": 0}, "mean_difference": 0.295, "mean_absolute_difference_as_percent_of_the_mean_size": 49.6, "mean_absolute_difference_in_changes_between_members_as_percent_of_their_mean_size": 34.4}, "rev-vdW-DF2 against r²SCAN+rVV10": {"on_each_member's_sign": {"agree": 2, "disagree": 0}, "on_each_pair's_order": {"agree": 1, "disagree": 0}, "mean_difference": 0.04, "mean_absolute_difference_as_percent_of_the_mean_size": 6.7, "mean_absolute_difference_in_changes_between_members_as_percent_of_their_mean_size": 6.6}, "RPBE against r²SCAN+rVV10": {"on_each_member's_sign": {"agree": 1, "disagree": 0, "too_close_to_tell": 1}, "on_each_pair's_order": {"agree": 1, "disagree": 0}, "mean_difference": 0.46, "mean_absolute_difference_as_percent_of_the_mean_size": 77.3, "mean_absolute_difference_in_changes_between_members_as_percent_of_their_mean_size": 52.5}}}, {"quantity": "the reaction energy, in eV", "methods_and_checks": [{"for": ["hydroxylated MgO(111), with 13.1 bridging OH per nm²"], "about": "Plane-wave PAW DFT on slabs in the DFT code, with no zero-point terms. A learned potential proposed the structures, r²SCAN+rVV10 converged them, and any other method is a single point on those. This sort of step hasn't been checked against measurements. Where 17 of our saddles' energies from the gas were set against experiments, mostly for small molecules on silicon and metals, r²SCAN+rVV10 was off by 0.38 eV on average (70% of their mean size), and too low in 16. On the same structures the error was 0.30 eV (55%) in rev-vdW-DF2, 0.28 eV (51%) in RPBE. RPBE has no dispersion term, so can put a state that dispersion binds, as it does a large adsorbed molecule, far too high. The methods' agreement is therefore also counted without it."}, {"for": ["α-cristobalite SiO₂(101) with 4.9 single silanols per nm²"], "about": "Plane-wave PAW DFT on slabs in the DFT code, with no zero-point terms. A learned potential proposed the structures, r²SCAN+rVV10 converged them, and any other method is a single point on those. This sort of step hasn't been checked against measurements. Where 17 of our saddles' energies from the gas were set against experiments, mostly for small molecules on silicon and metals, r²SCAN+rVV10 was off by 0.38 eV on average (70% of their mean size), and too low in 16. On the same structures the error was 0.30 eV (55%) in rev-vdW-DF2, 0.28 eV (51%) in RPBE. RPBE has no dispersion term, so can put a state that dispersion binds, as it does a large adsorbed molecule, far too high. The methods' agreement is therefore also counted without it. A value “on a cluster” is a hybrid's on the slab, corrected to the named method on a cluster that is cut from it, and so isn't independent of that hybrid's."}], "members": [{"member": "hydroxylated MgO(111), with 13.1 bridging OH per nm²", "note": "Its own record lists a doubt.", "r²SCAN+rVV10": -1.23, "HSE06-D3(BJ)": -1.35, "rev-vdW-DF2": -1.1, "RPBE": -0.4, "ωB97M-V": -1.45}, {"member": "α-cristobalite SiO₂(101) with 4.9 single silanols per nm²", "note": "Its own record lists a doubt. Its path starts with a bond already parted, so its barrier may be only a later part's.", "r²SCAN+rVV10": -1.81, "HSE06-D3(BJ)": -1.74, "rev-vdW-DF2": -1.62, "RPBE": -0.83}], "agreement": {"margin": 0.03, "all methods but RPBE": {"on_each_member's_sign": {"agree": 2, "disagree": 0}, "on_each_pair's_order": {"agree": 1, "disagree": 0}}, "all methods": {"on_each_member's_sign": {"agree": 2, "disagree": 0}, "on_each_pair's_order": {"agree": 1, "disagree": 0}}, "HSE06-D3(BJ) against r²SCAN+rVV10": {"on_each_member's_sign": {"agree": 2, "disagree": 0}, "on_each_pair's_order": {"agree": 1, "disagree": 0}, "mean_difference": -0.025, "mean_absolute_difference_as_percent_of_the_mean_size": 6.3, "mean_absolute_difference_in_changes_between_members_as_percent_of_their_mean_size": 32.8}, "rev-vdW-DF2 against r²SCAN+rVV10": {"on_each_member's_sign": {"agree": 2, "disagree": 0}, "on_each_pair's_order": {"agree": 1, "disagree": 0}, "mean_difference": 0.16, "mean_absolute_difference_as_percent_of_the_mean_size": 10.5, "mean_absolute_difference_in_changes_between_members_as_percent_of_their_mean_size": 10.3}, "RPBE against r²SCAN+rVV10": {"on_each_member's_sign": {"agree": 2, "disagree": 0}, "on_each_pair's_order": {"agree": 1, "disagree": 0}, "mean_difference": 0.905, "mean_absolute_difference_as_percent_of_the_mean_size": 59.5, "mean_absolute_difference_in_changes_between_members_as_percent_of_their_mean_size": 25.9}}}]}